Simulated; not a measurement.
{"material": "amorphous Hf₇₇Ba₂₃ oxide", "family": "amorphous high-κ oxides", "design": {"base": "Hf", "second": "Ba", "second_percent": 23, "third": null, "third_percent": 0, "fourth": null, "fourth_percent": 0, "nitrogen": 0}, "nominal_atomic_percent": {"Ba": 8.3, "Hf": 27.8, "O": 63.9}, "method": "One cell of this glass, which learned potentials quenched from the melt and DFT then relaxed. One cell's values scatter about the glass's. Springs kept the hot anions from pairing. So fast a quench leaves more disorder than a real glass has, and the composition may really crystallise or unmix. VASP then calculated the cells in r²SCAN+rVV10 at one k-point, without spin. A cell counts as relaxed if no force is over 0.15 eV/Å. A learned potential proposes how the ions follow a strain or a field, and directions in which it slides are pinned. That can leave one cell's modulus a fifth too high. The moduli are Voigt's averages, an upper bound. Neighbours are counted within 1.32 times the cation's usual distance to its three nearest anions, and their means are over the cations. The mean bond length averages each kind of bond's median. The formation energy is from the elements' crystals and molecules, whose runs had their own cutoff and k-meshes, with no correction. The electrons' responses are plain r²SCAN's. The spectrum is of independent electrons on a finer mesh, with the empty bands raised by HSE06's shift. Tauc's line is fitted where α is 30,000 to 200,000 per cm, and no gap is given where it ends well below the cells' lowest transitions. The index is at 633 nm, from ε∞ in a finite field, with that spectrum's dispersion.", "check_against_measurements": {"summary": "Against measurements on dense films and bulk glasses of oxides and oxynitrides, this method's mean error, and its root-mean-square error in a change, were: density 1% low and 5% (45 cases); Young's modulus 18% low and 21% (29 cases); index 1% high and 3% (34 cases); dielectric constant κ 3% low and 37% (76 cases); Tauc gap 13% low and 23% (31 cases, and 1 with no value). Over amorphous materials of all sorts, they were 1% high and 2% for 50 bond lengths, and 1% high and 13% for 53 coordination numbers. No formation energy or thermal conductivity was compared.", "properties": {"density": {"bar": "met", "least_change_taken_as_resolved": "12%"}, "Young's modulus": {"bar": "missed, with an error in a change of 21% (23% among films), against a bar of 11% and 64% for predicting no change", "least_change_taken_as_resolved": "26%"}, "refractive index": {"bar": "missed, with an error in a change of 4.1% among films, against a bar of 3.5% and 19% for predicting no change", "least_change_taken_as_resolved": "7%"}, "dielectric constant κ": {"bar": "missed, with an error in a change of 37% (45% among films), against a bar of 15% and 90% for predicting no change", "least_change_taken_as_resolved": "57%"}, "Tauc gap": {"bar": "missed, with an error in a change of 23%, against a bar of 9% and 39% for predicting no change", "least_change_taken_as_resolved": "26%"}, "mean bond length": {"bar": "missed, with an error in a change of 2.7% among films, against a bar of 2% and 22% for predicting no change", "least_change_taken_as_resolved": "4%"}, "mean coordination number": {"bar": "missed, with an error in a change of 13% (15% among films), against a bar of 10% and 69% for predicting no change", "least_change_taken_as_resolved": "17%"}}}, "atoms_in_the_cell": {"Ba": 9, "Hf": 28, "O": 65}, "density_g_per_cm3": 8.121, "youngs_modulus_gpa": 104.22, "mean_coordination": 6.486, "mean_bond_length_angstrom": 2.297, "formation_energy_ev_per_atom": -3.659, "static_dielectric_constant": 15.214, "refractive_index": 1.979, "tauc_gap_ev": 5.406, "bulk_modulus_gpa": 97.014, "shear_modulus_gpa": 39.449, "electronic_dielectric_constant": 3.808, "hse06_gap_between_levels_at_gamma_ev": 5.156, "failures": [], "structure_from_the_learned_potential": {"cubic_cell_side_angstrom": 11.443, "positions_angstrom": {"Ba": [[1.461, 1.666, 0.38], [2.602, 9.158, 3.113], [8.19, 1.843, 5.498], [8.576, 6.393, 7.47], [5.653, 11.24, 0.796], [0.951, 1.336, 4.794], [3.973, 7.075, 5.768], [4.335, 3.253, 6.819], [9.342, 8.642, 0.108]], "Hf": [[2.168, 4.628, 3.624], [3.812, 0.037, 9.371], [10.323, 4.088, 2.254], [0.543, 7.2, 8.281], [4.484, 10.969, 6.054], [2.469, 8.661, 10.931], [4.625, 3.533, 11.142], [0.379, 1.517, 8.181], [7.162, 3.085, 9.131], [9.075, 0.711, 10.382], [9.794, 9.734, 4.034], [11.419, 6.539, 4.431], [7.23, 2.848, 1.866], [4.262, 1.74, 3.238], [5.604, 8.198, 9.062], [7.688, 5.525, 11.296], [7.032, 9.03, 5.532], [9.843, 10.24, 7.852], [0.494, 4.271, 6.934], [4.987, 5.177, 2.536], [6.853, 11.098, 8.256], [1.789, 9.935, 7.294], [3.436, 5.742, 9.256], [7.694, 6.581, 3.462], [9.748, 0.863, 2.142], [1.471, 5.778, 0.604], [10.29, 4.268, 10.146], [5.762, 7.774, 0.906]], "O": [[11.061, 6.241, 6.352], [8.852, 4.086, 0.893], [3.0, 5.457, 1.924], [11.251, 2.303, 2.36], [4.961, 4.181, 9.267], [6.928, 3.214, 7.236], [0.61, 4.266, 4.891], [0.051, 10.965, 6.873], [6.311, 1.519, 3.074], [4.185, 1.318, 5.165], [8.113, 4.839, 9.406], [6.921, 9.266, 0.935], [4.923, 3.186, 1.74], [1.348, 7.802, 0.915], [7.796, 6.809, 1.452], [6.695, 3.458, 11.254], [10.556, 0.649, 0.321], [3.577, 0.173, 2.43], [5.064, 9.302, 4.999], [4.874, 6.627, 8.042], [9.048, 9.525, 5.999], [10.975, 5.267, 8.573], [2.525, 10.565, 5.491], [9.622, 6.116, 10.915], [1.771, 2.702, 7.016], [10.297, 8.284, 8.38], [7.01, 6.964, 5.393], [2.895, 4.566, 10.94], [6.574, 11.01, 6.111], [4.063, 1.693, 10.585], [5.456, 10.17, 9.705], [0.471, 5.43, 2.54], [3.99, 7.531, 10.215], [7.011, 1.111, 9.706], [4.037, 8.754, 1.029], [2.106, 0.365, 8.405], [5.489, 5.595, 0.551], [2.474, 2.727, 3.095], [9.567, 5.725, 3.637], [3.832, 9.817, 7.715], [0.389, 2.85, 9.599], [2.796, 10.625, 10.901], [11.297, 8.474, 4.005], [1.402, 8.958, 9.17], [0.049, 4.303, 0.389], [4.091, 4.658, 4.328], [1.582, 6.561, 10.074], [2.209, 5.436, 7.706], [8.581, 0.351, 7.549], [8.471, 10.312, 9.606], [9.141, 2.595, 9.684], [8.883, 2.688, 3.047], [6.794, 7.312, 10.375], [8.096, 1.174, 0.915], [10.665, 2.694, 6.939], [1.964, 6.589, 4.331], [9.738, 10.261, 2.12], [5.58, 7.055, 2.897], [5.034, 0.707, 7.817], [8.064, 8.667, 3.747], [6.893, 4.639, 3.023], [10.055, 0.292, 4.173], [1.523, 8.053, 6.76], [6.88, 8.892, 7.642], [10.693, 0.168, 9.214]]}}, "structure_relaxed_by_dft": {"cubic_cell_side_angstrom": 11.415, "positions_angstrom": {"Ba": [[1.461, 1.668, 0.368], [2.589, 9.108, 3.127], [8.196, 1.839, 5.493], [8.541, 6.402, 7.479], [5.615, 11.202, 0.809], [0.979, 1.32, 4.759], [3.975, 7.068, 5.755], [4.327, 3.271, 6.793], [9.344, 8.627, 0.095]], "Hf": [[2.164, 4.636, 3.619], [3.805, 0.052, 9.358], [10.308, 4.071, 2.25], [0.537, 7.178, 8.264], [4.464, 10.95, 6.027], [2.458, 8.646, 10.912], [4.614, 3.531, 11.127], [0.365, 1.498, 8.145], [7.131, 3.077, 9.118], [9.037, 0.698, 10.36], [9.777, 9.709, 4.035], [11.384, 6.516, 4.421], [7.219, 2.836, 1.852], [4.25, 1.736, 3.221], [5.582, 8.184, 9.029], [7.681, 5.52, 11.274], [7.01, 9.014, 5.499], [9.82, 10.209, 7.842], [0.482, 4.26, 6.921], [4.974, 5.168, 2.54], [6.827, 11.068, 8.228], [1.785, 9.911, 7.286], [3.43, 5.724, 9.235], [7.679, 6.561, 3.453], [9.726, 0.854, 2.136], [1.462, 5.763, 0.606], [10.256, 4.241, 10.127], [5.741, 7.748, 0.888]], "O": [[11.026, 6.232, 6.352], [8.843, 4.067, 0.879], [3.0, 5.464, 1.921], [11.235, 2.282, 2.36], [4.971, 4.162, 9.249], [6.912, 3.22, 7.217], [0.594, 4.277, 4.874], [0.051, 10.955, 6.862], [6.296, 1.488, 3.049], [4.165, 1.335, 5.148], [8.123, 4.815, 9.393], [6.907, 9.244, 0.904], [4.922, 3.181, 1.743], [1.324, 7.791, 0.914], [7.78, 6.807, 1.445], [6.683, 3.455, 11.232], [10.534, 0.624, 0.321], [3.526, 0.165, 2.445], [5.049, 9.298, 4.942], [4.86, 6.594, 8.021], [9.025, 9.505, 5.993], [10.956, 5.256, 8.567], [2.509, 10.545, 5.478], [9.618, 6.107, 10.897], [1.754, 2.676, 6.977], [10.261, 8.256, 8.372], [6.983, 6.945, 5.378], [2.889, 4.559, 10.926], [6.56, 10.985, 6.093], [4.062, 1.69, 10.57], [5.439, 10.145, 9.678], [0.474, 5.429, 2.53], [3.984, 7.519, 10.189], [6.979, 1.106, 9.683], [4.021, 8.74, 1.024], [2.102, 0.362, 8.386], [5.47, 5.579, 0.548], [2.478, 2.743, 3.058], [9.546, 5.695, 3.631], [3.832, 9.774, 7.682], [0.38, 2.838, 9.571], [2.787, 10.61, 10.881], [11.277, 8.453, 3.99], [1.383, 8.946, 9.154], [0.05, 4.283, 0.396], [4.083, 4.66, 4.334], [1.594, 6.55, 10.047], [2.208, 5.397, 7.683], [8.563, 0.363, 7.549], [8.434, 10.269, 9.562], [9.11, 2.572, 9.663], [8.866, 2.68, 3.032], [6.775, 7.281, 10.334], [8.072, 1.161, 0.9], [10.613, 2.694, 6.921], [1.961, 6.589, 4.324], [9.709, 10.227, 2.12], [5.576, 7.043, 2.887], [5.008, 0.71, 7.785], [8.056, 8.635, 3.737], [6.886, 4.629, 3.012], [10.036, 0.291, 4.169], [1.529, 8.025, 6.75], [6.852, 8.861, 7.606], [10.665, 0.156, 9.204]]}}, "run_times": ["melt and quench on the learned potential PET-MAD-S 1.6 (with VASP's single points, to correct its pressure), 6 runs (100 to 102 atoms): 3,721 to 7,865 s each on 4 vCPUs (AMD EPYC, Intel Xeon).", "r²SCAN+rVV10 relaxation in VASP, 6 runs (100 to 102 atoms): 605 to 1,178 s each on 16 vCPUs (AMD EPYC, Intel Xeon).", "r²SCAN response to a field in VASP, 4 runs (100 to 102 atoms): 967 to 2,583 s each on 16 vCPUs (AMD EPYC, Intel Xeon).", "r²SCAN+rVV10 force constants in VASP, 4 runs (100 to 102 atoms): 618 to 1,374 s each on 16 vCPUs (AMD EPYC).", "r²SCAN+rVV10 elastic constants in VASP, 6 runs (100 to 102 atoms): 931 to 1,847 s each on 16 vCPUs (AMD EPYC, Intel Xeon).", "HSE06 levels in VASP, 4 runs (100 to 102 atoms): 389 to 590 s each on 16 vCPUs (AMD EPYC).", "r²SCAN optical spectrum in VASP, 4 runs (100 to 102 atoms): 590 to 1,168 s each on 16 vCPUs (AMD EPYC, Intel Xeon)."]}